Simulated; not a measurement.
{"formula": "Ca4Al6O13", "space_group": "I-43m", "property": "point defect", "of": {"defect": "Al on Ca's site"}, "method": {"name": "DD-RSH-CAM supercell at one k-point, with the atoms held where r²SCAN left them after a search in PBEsol, and corrected for its size", "program": "VASP 6.6.1, with our DFT code for the band gap and the permittivities, and pydefect 0.10.1 for the correction", "known_error": "This sort of defect wasn't checked systematically, but donors' levels deeper than 0.1 eV were 0.4 eV from measured ones on average, and anion vacancies' 0.2 eV."}, "notes": ["Charges from +1 to −1 were calculated, in a supercell of 92 atoms whose images lie 12.4 Å apart. There, at one mean-value k-point, away from Γ, VASP relaxed nine defect structures with PBEsol, and then, with r²SCAN, the best at each charge that the defect held. A relaxation stops, often at its first step in the second functional, once it is predicted to gain under 4 meV more in the first or 8 meV in the second, and that gain is counted. One that runs out of steps may have up to 50 meV left. The size correction (after Kumagai and Oba) uses a static permittivity of 6.4.", "In our tests on nine oxides of Zn, Cd or main-group metals, DD-RSH-CAM's gap was always wider than the measured one, by 0.7 eV on average. So this gap may be too wide, and levels may lie nearer one edge or both than is given.", "The remaining notes are on the crystal's structure and ground state.", "The gap in r²SCAN is typically 20 to 30% too narrow, by our tests."], "caution": "Some of these results are doubtful; see the notes after them.", "structure": {"cell": {"a": 8.795}, "sites": [["Ca", "8c", 0.1538, 0.1538, 0.1538], ["Al", "12d", 0.25, 0.5, 0], ["O", "2a", 0, 0, 0], ["O", "24g", 0.1397, 0.1397, 0.4101]], "relaxed_in": "r²SCAN", "starting_structure": "a calculated one from the Materials Project"}, "values": {"host_band_gap_eV": 7.98, "stable_charges": null, "transition_levels": [{"charges": "+1/-1", "above_valence_band_eV": null, "below_conduction_band_eV": null}]}, "ground_state": {"method": "r²SCAN", "program": "our DFT code", "energy_above_hull_meV_per_atom": 38, "magnetic_order": "none"}, "notes_on_the_results": {"notes": ["VASP then ran DD-RSH-CAM on two of the defect's structures and on the perfect cell, with the atoms held. Those are the states that were stable in r²SCAN or might become so, and the hybrid hasn't tested any other charge. The valence-band top is the perfect cell's highest level, moved by r²SCAN's step from its k-point to the true top, and the gap of 8.0 eV is DD-RSH-CAM's by our DFT code. DD-RSH-CAM's share of exact exchange falls from 100% at short range to 38% at long range, which is the inverse of the crystal's electronic permittivity, and is half way between at 0.4 Å.", "As the Fermi level rises through the gap, the defect's charge seems to go from +1 to −1. (+1/−1) isn't settled: at a charge of 0, the search for a trapped electron found only one that has at most a quarter of its orbital on any one atom, and whose depth this method can't give. Such a carrier can still be a small polaron that one atom shares with its neighbours. By r²SCAN or r²SCAN+rVV10, with the self-interaction taken out, most that we examined had over two thirds of their orbital on seven atoms. Whatever that state's energy, the charges +1 and −1 cross 6.85 eV above the valence-band top and 1.13 eV below the conduction-band bottom, so the donor level is at least that deep. The charge of −1 may not be stable at all, since the state at a charge of 0 may lie lower.", "Counting from the valence-band top, the study from r²SCAN's energies, in HSE06's gap of 5.6 eV, has (+1/−1) unsettled at 5.21 eV. Not all of that study's levels are settled.", "At a charge of +1, it has 4 O at 1.80 to 1.87 Å, where Ca had 4 O at 2.26 to 2.34 Å, and lies 0.3 Å off the site, and one O atom has moved 0.8 Å towards the defect's site. At a charge of −1, it has 3 O at 1.94 Å, where Ca had 4 O at 2.26 to 2.34 Å (of which 1 O is now 3.94 Å away), and lies 0.3 Å off the site, and one O atom has moved 1.3 Å away from the defect's site.", "Places off the site weren't searched at a charge of +1, and so small an ion may lie lower at one. Only the nearest neighbours are listed, so longer bonds may be left out.", "The remaining notes are on the crystal's structure and ground state.", "Learned potentials relaxed some other structures of this formula and put them higher, and DFT didn't calculate them, so one may still be lower."]}, "run_times": {"this_property": ["Our DFT code, r²SCAN DFPT permittivity and Born charges with their ground state (23 atoms, 3×3×3 k-mesh, further k-points of its own for the field's response): 14 s on 16 vCPUs (AMD EPYC).", "Our DFT code, RPA@r²SCAN dielectric matrix at one q-point with its ground state (23 atoms, 1 k-point, 1,419 empty bands, 150 eV screening cutoff): 22 s on 16 vCPUs (AMD EPYC).", "Our DFT code, DD-RSH-CAM single point (23 atoms, 3×3×3 k-mesh): 42 s on 16 vCPUs (AMD EPYC).", "Our DFT code, DD-RSH-CAM's screened stand-in single point with band energies (23 atoms, 3×3×3 k-mesh, bands at 1 k-point): 42 s on 16 vCPUs (AMD EPYC).", "Our DFT code, r²SCAN single point (23 atoms, 3×3×3 k-mesh): 8 s on 4 vCPUs (AMD EPYC).", "Our DFT code, HSE06 single point with band energies (23 atoms, 3×3×3 k-mesh, bands at 1 k-point): 30 s on 16 vCPUs (AMD EPYC).", "Our DFT code, r²SCAN single point with band energies (23 atoms, 4×4×4 k-mesh, bands at 4 k-points): 10 s on 4 vCPUs (AMD EPYC).", "Our DFT code, r²SCAN DFPT Γ-point phonons, permittivity and Born charges with their ground state (23 atoms, 3×3×3 k-mesh, further k-points of its own for the field's response): 35 s on 16 vCPUs (AMD EPYC).", "pydefect, finite-size charge corrections, 15 runs: 2 to 3 s each on 4 vCPUs (AMD EPYC), summing to 33 s.", "Its runs, timed or not, include those on the perfect crystal, and the semilocal search for the defect's structures."]}}